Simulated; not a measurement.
{"formula": "Y6AsSe5", "space_group": "C2/m", "property": "electric field gradients and quadrupole couplings", "method": {"name": "r²SCAN", "program": "dft", "known_error": "In our tests on 74 crystals, 83 quadrupole couplings of various elements lay typically 10% from the measured ones, and within 25% four times in five, though small ones can be far off."}, "notes": ["The gradients are for atoms at rest. Vzz is the tensor's principal value of largest size. A coupling is the size of eQVzz/h, for the isotope's tabulated quadrupole moment Q (Stone, IAEA, INDC(NDS)-0833, 2021). A site's number counts its element's sites in the structure's order."], "caution": "Some of these results are doubtful; see the notes after them.", "values": {"sites": {"Y1": {"Vzz_1e21_V_per_m2": -2.91, "asymmetry": 0.01}, "Y2": {"Vzz_1e21_V_per_m2": -2.81, "asymmetry": 0.07}, "As": {"Vzz_1e21_V_per_m2": 0.34, "asymmetry": 0.22, "Vzz_axis": "at 81° to its shortest bond (to Y)", "isotope": "75As", "quadrupole_coupling_size_MHz": 2.54, "highest_NQR_line_MHz": 1.28}, "Se1": {"Vzz_1e21_V_per_m2": 2.17, "asymmetry": 0.29}, "Se2": {"Vzz_1e21_V_per_m2": 0.56, "asymmetry": 0.84}, "Se3": {"Vzz_1e21_V_per_m2": -1.33, "asymmetry": 0.17}}}, "structure": {"cell": {"a": 7.066, "b": 12.261, "c": 7.08, "beta": 109.43}, "sites": [["Y", "4i", 0.244, 0, 0.7583], ["Y", "8j", 0.2425, 0.1616, 0.241], ["As", "2a", 0, 0, 0], ["Se", "2d", 0, 0.5, 0.5], ["Se", "4g", 0, 0.3333, 0], ["Se", "4h", 0, 0.1693, 0.5]], "relaxed_in": "r²SCAN", "starting_structure": "a calculated one from the Alexandria database"}, "ground_state": {"method": "r²SCAN", "program": "dft", "energy_above_hull_meV_per_atom": 0, "magnetic_order": "none"}, "notes_on_the_results": {"notes": ["At As, a coarser mesh of k-points changes the gradient by 17%.", "By Löwdin's projections, As's p orbital along the axis of Vzz holds 1.34 electrons, and the two across it 1.34 each on average. These counts move charge from anions to cations, so they compare only between sites with like neighbours, and to about 0.03 electron. In our tests an imbalance of under 0.2 electron followed the gradient poorly.", "At Y1, Y2, Se1, Se2 and Se3, a coarser mesh of k-points may change the gradient by up to a quarter, or by 0.04 × 10²¹ V/m² where it is small.", "Where the asymmetry is near 1, Vzz's sign and axis say little."]}, "run_times": {"this_property": ["r²SCAN single point with electric field gradients, 2 runs (12 atoms): 14 s (288 k-points) and 26 s (9×9×9 k-mesh) on 16 vCPUs (AMD EPYC).", "r²SCAN single point (12 atoms, 288 k-points): 25 s on 16 vCPUs (AMD EPYC).", "Together these used 17 vCPU-minutes."]}}